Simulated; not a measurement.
{"formula": "Li2PbUO6", "space_group": "R3", "property": "band gap", "method": {"name": "HSE06, without phonons or spin–orbit coupling, but for the values that name the coupling", "program": "dft", "known_error": "In our three tests on gaps that end in an empty f level, HSE06 without spin–orbit coupling lay 0 to 1.1 eV above the measured optical gap."}, "notes": ["The change that spin–orbit coupling makes to the gap is from HSE06 made self-consistent with it.", "Coordinates of k are in the reciprocal axes of the conventional cell."], "values": {"band_gap_eV": 2.84, "gap_type": "indirect", "valence_top_at": "zone-boundary point k = (0.5, 0, 0.5)", "conduction_bottom_at": "zone-boundary point k = (0, 0, 1.5)", "least_direct_gap_eV": 3.16, "least_direct_gap_at": "zone-boundary point k = (0, 0, 1.5)", "band_gap_with_spin_orbit_eV": 2.73, "least_direct_gap_with_spin_orbit_eV": 2.88}, "structure": {"cell": {"a": 5.358, "c": 14.667}, "sites": [["Li", "3a", 0, 0, 0], ["Li", "3a", 0, 0, 0.493], ["Pb", "3a", 0, 0, 0.2166], ["U", "3a", 0, 0, 0.7145], ["O", "9b", 0.0245, 0.6838, 0.789], ["O", "9b", 0.0299, 0.3564, 0.2936]], "relaxed_in": "r²SCAN", "starting_structure": "a calculated one from the Alexandria database"}, "ground_state": {"method": "r²SCAN", "program": "dft", "energy_above_hull_meV_per_atom": 40, "band_gap_eV": 1.81, "band_gap_with_spin_orbit_eV": 1.66, "magnetic_order": "none"}, "run_times": {"this_property": ["HSE06 single point with band energies, 2 runs (10 atoms): 14 s (3×3×3 k-mesh, bands at 4 k-points) and 48 s (98 k-points, bands at 3 k-points) on 16 vCPUs (Intel Xeon).", "HSE06+SOC single point with band energies (10 atoms, 3×3×3 k-mesh, bands at 4 k-points): 67 s on 16 vCPUs (Intel Xeon).", "Together these used 34 vCPU-minutes."]}}